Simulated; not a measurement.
{"formula": "Ca2Ag3F7", "space_group": "Cmc2_1", "property": "orbital make-up of the electronic states", "method": {"name": "r²SCAN, with Löwdin's projections of the states", "program": "our DFT code", "known_error": "In our tests on 61 crystals, our DFT code and VASP agreed within 0.05 eV on a centre and 1 point on a share nine times in ten, but another choice of orbitals often changes a share by 10 to 60% of itself, and typically moves a centre by 0.1 eV, or by 0.3 for an early metal's d and 0.7 for a metal's p."}, "notes": ["Our DFT code projects the states on free atoms' orbitals, made orthogonal by Löwdin's method, and our own script averages over energy, so counts and shares are approximate.", "A shell's centre is the mean energy of the middle 80% of its filled states, over all its element's atoms, and its marks are the means around their 10% and 90% points. Its count includes its share of the bonds, so a formally empty shell has one too.", "What a shell has below the lowest energy that is counted, as in the 2s bands of N, O and F, is left out, so its count can be short.", "Energies are from the valence-band top, and states are counted down to −12 eV. A shell may have gaps between its marks, so its centre is a mean and needn't be a level. Weight in a distant band can pull a mark far out, and the centre too.", "The shares of the highest filled and the lowest empty state are means over any states that are degenerate with them. Those within 0.3 eV can differ, since a flatter band nearby can outweigh that state.", "The empty d shell of Ca is projected on for the shares, and not for the counts.", "The d shell of Ca is wide enough to take in part of the neighbours' states, so its weight in the filled states can be too high.", "The remaining notes are on the crystal's structure and ground state.", "r²SCAN puts Cu's and Ag's filled d levels too high, so such a compound's gap is typically 1 to 2 eV too narrow, and can close."], "caution": "Some of these results are doubtful; see the notes after them.", "structure": {"cell": {"a": 21.08, "b": 5.689, "c": 6.081}, "sites": [["Ag", "4a", 0, 0.2208, 0], ["Ag", "8b", 0.2158, 0.3024, 0.1487], ["Ca", "8b", 0.102, 0.249, 0.5662], ["F", "4a", 0, 0.3799, 0.6209], ["F", "8b", 0.0698, 0.0548, 0.2684], ["F", "8b", 0.1393, 0.4509, 0.8585], ["F", "8b", 0.1951, 0.0802, 0.4679]], "relaxed_in": "r²SCAN", "starting_structure": "a calculated one from the Alexandria database"}, "values": {"filled_shells": {"Ag 4d": {"electrons_per_atom": 9.9, "centre_eV": -1.04, "lower_mark_eV": -3.1, "upper_mark_eV": -0.4}, "F 2p": {"electrons_per_atom": 5.8, "centre_eV": -3.61, "lower_mark_eV": -4.4, "upper_mark_eV": -1.9}}, "shares_within_0.3_eV_of_the_valence_band_top_percent": {"Ag 4d": 76, "F 2p": 22, "the rest": 1}, "shares_within_0.3_eV_of_the_conduction_band_bottom_percent": {"F 2p": 10, "Ag 4d": 4, "the rest": 86}, "shares_of_the_highest_filled_state_percent": {"Ag 4d": 75, "F 2p": 24, "the rest": 1}, "shares_of_the_lowest_empty_state_percent": {"F 2p": 7, "Ag 4d": 4, "the rest": 88}}, "ground_state": {"method": "r²SCAN", "program": "our DFT code", "energy_above_hull_meV_per_atom": 74, "magnetic_order": "none"}, "notes_on_the_results": {"notes": ["The rest of the states lies in shells that aren't named, such as most elements' outer s, or in no orbital, as between the atoms. At the conduction-band bottom it is so large that the named shells are a poor description. Most metals' empty p shells aren't projected on, so their neighbours' counts and shares take in part of that weight."]}, "run_times": {"this_property": ["Our DFT code, r²SCAN single point with density of states, 2 runs (24 atoms, 100 k-points, 900-point k-mesh for the density of states): 1.8 min each on 16 vCPUs (AMD EPYC).", "Of these, the runs added for the analysis of the shells (methods run: r²SCAN) used 28 vCPU-minutes.", "Of these, the runs added for the analysis of the band edges (methods run: r²SCAN) used 29 vCPU-minutes.", "A calculation may also rest on runs that weren't added for it."]}}